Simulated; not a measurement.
{"formula": "HfN", "space_group": "Fm-3m", "property": "relaxed structure and ground state", "method": {"name": "r²SCAN", "program": "VASP 6.6.1", "in_general": "The crystal is relaxed with density functional theory in VASP, a plane-wave PAW code, using r²SCAN, a meta-GGA functional, with spin. DFT starts from a learned potential's guess (PET-MAD or PET-OMat) where that lies near the starting structure, and from the starting structure too where the guess goes far. A few collinear magnetic orders are tried wherever a moment survives, and the relaxation keeps the starting symmetry unless such an order lowers it. All this is at 0 K, for perfectly ordered crystals, without zero-point energy, spin–orbit coupling, a Hubbard U or long-range dispersion forces. VASP gives the energies, forces and stresses, and our own optimiser moves the atoms and the cell, with the stress corrected for the finite cutoff.", "caveats": ["In tests, the formation energies of hafnium's oxides and nitrides differed by up to 0.07 eV per atom between programs that used the same functional."]}, "structure": {"cell": {"a": 4.523}, "sites": [["Hf", "4a", 0, 0, 0], ["N", "4b", 0.5, 0.5, 0.5]], "relaxed_in": "r²SCAN", "starting_structure": "a measured one from the Crystallography Open Database", "before_relaxation": {"space_group": "Fm-3m", "cell": {"a": 4.518}, "sites": [["Hf", "4a", 0, 0, 0], ["N", "4b", 0.5, 0.5, 0.5]]}}, "values": {"volume_Å3_per_atom": 11.57, "density_g_per_cm3": 13.82, "formation_energy_eV_per_atom": -1.915, "cohesive_energy_eV_per_atom": 7.52, "band_gap_eV": 0.0, "magnetic_order": "none"}, "measured": ["Measured at an unlisted temperature: a = 4.518 Å (Rudy, Metallurgical Transactions 1, 1249, 1970; COD 1539063). The relaxed volume is 0.3% larger."], "notes_on_the_results": {"notes": ["Relaxed HfN: space group Fm-3m, 2 atoms in the primitive cell, 11.57 Å³ per atom, 13.82 g/cm³", "Neighbours: Hf has 6 N at 2.26 Å and 12 Hf at 3.20 Å [HfN₆ octahedron]. N has 6 Hf at 2.26 Å.", "Formation energy: −1.915 eV per atom, from hcp Hf (space group P6_3/mmc) and N₂ molecules.", "Cohesive energy: 7.52 eV per atom, from free atoms. The elements' own are Hf 6.43, N 4.78. These all leave out spin–orbit coupling, which usually lowers a free atom's energy more than a bound one's, and so would probably lower the crystal's cohesive energy.", "Magnetism: no moments. No lower state came from starting with parallel spins.", "Band gap (r²SCAN): none, so it is a metal. The density of states at the Fermi level, averaged over about 0.1 eV, is 0.30 per eV per atom."]}, "run_times": {"this_calculation": ["VASP, r²SCAN single point, 3 runs (2 atoms, light settings): from 13 s (12×12×12 k-mesh) to 23 s (12×12×12 k-mesh, spin-polarised) on 4 vCPUs (AMD EPYC), summing to 50 s.", "The learned potential PET-OMat, finite-difference Hessian to precondition DFT's relaxation, 2 runs (2 atoms): 7 to 9 s each on 4 vCPUs (AMD EPYC).", "VASP, r²SCAN relaxation, 2 runs (2 atoms, 2 steps): 25 s (2,000 k-points) and 39 s (17×17×17 k-mesh) on 4 vCPUs (AMD EPYC).", "VASP, r²SCAN single point with band energies (2 atoms, 12×12×12 k-mesh, bands at 177 k-points): 25 s on 4 vCPUs (AMD EPYC).", "Together these used 10 vCPU-minutes."]}}